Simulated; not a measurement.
{"molecule": "InCl(NEtMe)", "what": "The cross section and rate for the ionisation of chloro(ethylmethylamido)indium by electrons, with its polarisability, in the gas", "formula": "C3H8ClInN", "ligands": {"NEtMe": "ethylmethylamido"}, "about": "Each species is calculated as one molecule in vacuum, in its lowest form found. Molecules are chosen to fill series, and some have never been made.", "series": ["The ions of MCl(NEtMe), in the gas", "The ions of In(NEtMe)X, in the gas", "The ions of InClX, in the gas", "The ions of InCl₂₋ₙ(NEtMe)ₙ, in the gas"], "method": {"structure": "The lowest form found of the neutral, a doublet, from starts that the learned potential OrbMol-v2 proposed. It was relaxed in ωB97X-D3(BJ), in PySCF.", "cross_section": "The binary-encounter-Bethe (BEB) model of Kim and Rudd (Phys. Rev. A 50, 3954), a formula with no fitted constant, on the binding and kinetic energies of Hartree–Fock orbitals from PySCF 2.15.1. Those are in def2-TZVP. The level with the largest share (96%) of the orbital that ωB97X-D3(BJ)'s ion lacks is moved to ωB97M-V's vertical ionisation energy, as is any that lies above that, and the others keep Hartree–Fock's energies, which are often too deep. The rates depend strongly on those levels, so they're rougher than the peak. It's the total over all the ions that a collision gives, but leaves out excitation followed by autoionisation. Orbitals of like energies are listed together. Atoms beyond Ne have that basis uncontracted, and SBKJC core potentials, after Huo and Kim (Chem. Phys. Lett. 319, 576). Ionisation from those cores is left out.", "on_G₀W₀'s_levels": "The same sum, on ωB97X-D3(BJ)'s orbitals in that basis, with their binding energies from PySCF's G₀W₀ (density-fitted, by analytic continuation), and with no level moved. Each estimates a band of the photoelectron spectrum, without spin–orbit coupling, though beyond about 20 eV a real band often breaks up into satellites. Levels that DFT puts deeper than 40 eV only keep DFT's energies, and are marked so. A level's make-up is Löwdin's, in the free atoms' orbitals. Each spin has levels of its own, which only roughly stand for the ion's multiplets.", "dipole_and_polarisability": "ωB97M-V without its VV10 term, in PySCF, with all electrons in x2c-TZVPPall and diffuse functions. The polarisability is the electronic part alone, from the dipole in small static fields."}, "checks_against_measurements": ["On 13 measured peak cross sections of main-group molecules (etchants, CO2 and halides of Si, Ga, Ge and Sn), BEB on Hartree–Fock's levels is off by a mean of 1.54 Å² (20.6%), and it misses the limits that were set beforehand (20% in values, 50% in their differences, and 85% of those with the right sign). Its mean signed error is -9.8%, and its largest is 3.71 Å². Its differences between related molecules are 38% off, and 10 of the 11 that are clearly not zero have the right sign. On those 13, BEB on G₀W₀'s levels is off by 22.7%, and misses the limits too. On 7 more (alcohols, oxides of nitrogen and C2H2), which are too few to judge, the two are off by 12.5% and 20.6%, or 16.1% and 19.5% with a rough value for SiMe4.", "The rates, and the cross sections away from the peak, aren't checked.", "On 240 measured photoelectron bands up to 20 eV, of 50 small closed-shell molecules with no metal (matched in order), G₀W₀ is off by a mean of 0.24 eV (1.6%) and at most 1.0 eV, which passes the limit of 3% that was set beforehand. On 58 measured first bands of closed shells, many with heavy atoms, G₀W₀ is off by a mean of 0.15 eV (1.3%) and at most 0.5 eV, which passes the limit of 3% that was set beforehand. Radicals' aren't checked.", "On 16 measured polarisabilities (of hydrides, halides, three metallocenes and OsO4), ωB97M-V is off by a mean of 0.31 Å³ (3.6%), which passes the limit of 6% that was set beforehand, as do its trends. It had no case like this one, so this counts as unchecked."], "vertical_ionisation_energy_eV": {"ωB97M-V": 8.42, "PBE0-D3(BJ)": 8.25, "r²SCAN-D4": 8.17, "B2GP-PLYP-D3(BJ)": 8.44, "CCSD(T)": 8.51}, "Hartree–Fock_orbitals_[binding_eV,kinetic_eV,electrons]": [[8.3, 20.7, 2, "moved to the ionisation energy"], [10.9, 25.6, 2], [11.0, 22.2, 2], [11.8, 35.4, 2], [12.4, 38.1, 1], [13.3, 24.7, 1], [13.5, 28.5, 1], [13.9, 28.5, 1], [14.1, 37.4, 1], [14.2, 33.0, 2], [14.8, 29.9, 2], [15.8, 26.3, 1], [16.4, 26.7, 1], [17.2, 29.2, 4], [17.7, 34.5, 1], [18.9, 30.1, 1], [21.7, 38.1, 1], [22.5, 36.9, 1], [24.7, 38.6, 2], [26.6, 66.2, 2], [27.5, 122.4, 8], [28.0, 39.6, 2], [28.1, 69.7, 2], [32.2, 44.5, 1], [34.3, 50.1, 1], [96.9, 89.5, 6], [144.3, 59.8, 2], [306.3, 435.9, 6], [424.4, 602.0, 2]], "BEB_cross_section_Å²": {"10 eV": 0.412, "12 eV": 1.19, "15 eV": 3.1, "20 eV": 6.81, "30 eV": 12.0, "50 eV": 16.5, "70 eV": 17.4, "100 eV": 16.9, "200 eV": 13.5, "500 eV": 8.05, "1000 eV": 4.92}, "its_peak": {"eV": 74, "Å²": 17.4}, "BEB_rate_coefficient_for_Maxwellian_electrons_m³_per_s": {"kT = 2 eV": {"value": 6.5e-16, "with_the_methods'_highest_and_lowest_ionisation_energies": [6.3e-16, 7.3e-16]}, "kT = 3 eV": {"value": 4.5e-15, "with_the_methods'_highest_and_lowest_ionisation_energies": [4.4e-15, 4.8e-15]}, "kT = 5 eV": {"value": 2.6e-14, "with_the_methods'_highest_and_lowest_ionisation_energies": [2.6e-14, 2.7e-14]}, "kT = 10 eV": {"value": 1.3e-13, "with_the_methods'_highest_and_lowest_ionisation_energies": [1.2e-13, 1.3e-13]}}, "on_G₀W₀'s_levels": {"G₀W₀_levels_[binding_eV,kinetic_eV,electrons,make-up]": [[8.5, 24.1, 2, "49% In 5s, 28% Cl 3p"], [9.8, 35.3, 1, "55% Cl 3p, 31% N 2p"], [10.0, 26.9, 1, "83% Cl 3p"], [10.2, 22.5, 2, "95% Cl 3p"], [10.4, 34.6, 1, "41% Cl 3p, 36% N 2p"], [10.7, 35.7, 1, "36% Cl 3p, 34% N 2p"], [11.1, 38.5, 1, "38% N 2p, 27% Cl 3p"], [12.6, 25.1, 2, "33% In 5s, 31% Cl 3p"], [13.1, 27.6, 1, "42% C 2p, 36% H 1s"], [13.3, 37.7, 2, "66% C 2p, 20% H 1s"], [13.4, 29.3, 1, "49% C 2p, 42% H 1s"], [13.9, 30.4, 2, "55% C 2p, 36% H 1s"], [14.9, 26.8, 1, "60% C 2p, 33% H 1s"], [15.3, 27.2, 1, "59% C 2p, 33% H 1s"], [15.8, 29.7, 2, "55% C 2p, 22% H 1s"], [16.2, 34.4, 2, "52% C 2p, 25% N 2p"], [16.3, 24.8, 1, "61% C 2p, 27% H 1s"], [16.9, 27.5, 1, "52% C 2p, 22% N 2p"], [19.6, 38.5, 1, "31% C 2p, 29% H 1s"], [20.0, 38.0, 1, "31% H 1s, 28% C 2p"], [22.0, 39.7, 2, "40% C 2s, 32% H 1s"], [22.8, 84.6, 2, "62% In 4d, 34% Cl 3s"], [23.8, 50.7, 2, "56% Cl 3s, 37% In 4d"], [24.1, 121.2, 8, "100% In 4d"], [24.6, 38.5, 2, "53% C 2s, 25% H 1s"], [28.0, 46.3, 1, "38% N 2s, 32% C 2s"], [28.9, 49.2, 1, "45% N 2s, 26% C 2s"], [84.6, 89.8, 6, "100% In 4p", "DFT's"], [127.7, 60.5, 2, "100% In 4s", "DFT's"], [280.3, 435.5, 6, "99% C 1s", "DFT's"], [393.2, 601.4, 2, "100% N 1s", "DFT's"]], "BEB_cross_section_Å²": {"10 eV": 0.345, "12 eV": 1.56, "15 eV": 3.91, "20 eV": 8.16, "30 eV": 14.1, "50 eV": 18.9, "70 eV": 19.7, "100 eV": 19.1, "200 eV": 15.1, "500 eV": 8.94, "1000 eV": 5.45}, "its_peak": {"eV": 71, "Å²": 19.7}, "BEB_rate_coefficient_for_Maxwellian_electrons_m³_per_s": {"kT = 2 eV": 7.8e-16, "kT = 3 eV": 5.4e-15, "kT = 5 eV": 3.1e-14, "kT = 10 eV": 1.5e-13}, "agreement": "Its first level, at 8.51 eV, is 1% above ωB97M-V's vertical ionisation energy. Its peak is 13% above that on Hartree–Fock's levels, and its rate at kT = 3 eV is 21% above theirs."}, "in_ωB97M-V": {"dipole_moment_D": 4.06, "mean_polarisability_Å³": 16.2}, "atoms_in_ωB97X-D3(BJ)_Å": "In 0.000 0.000 0.000; Cl -1.524 1.161 1.546; C 1.566 -0.515 3.203; C 0.332 -1.395 3.348; N -0.244 -1.736 2.072; C -1.480 -2.463 2.166; H 2.034 -0.333 4.182; H 2.312 -0.993 2.549; H 1.292 0.463 2.778; H -0.439 -0.889 3.962; H 0.575 -2.336 3.883; H -1.718 -2.941 1.204; H -1.465 -3.225 2.967; H -2.288 -1.743 2.398", "run_times": ["ωB97X-D3(BJ) relaxations of a neutral species, with its vibrations, and its single points in four functionals and with spin–orbit coupling, and its ions at that structure, its Hartree–Fock orbitals and its dipole in small fields, in PySCF (14 atoms): 988 s on 8 vCPUs (Intel Xeon).", "ωB97X-D3(BJ) single points of a neutral and its cation, with the neutral's Hartree–Fock orbitals and G0W0 levels, in PySCF (14 atoms): 150 s on 8 vCPUs (Intel Xeon)."]}